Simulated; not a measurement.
{"formula": "Sr8PtSi2O14", "space_group": "C2", "property": "electronic permittivity and Born charges", "method": {"name": "HSE06 perturbation theory, with the ions held, on the structure from r²SCAN", "program": "dft", "known_error": "In our tests of HSE06 on 19 crystals without moments, the electronic permittivity was typically 2% from the measured one, and at worst 35% too low."}, "notes": ["Those differ slightly, which adds to the error of any difference between the runs, and can by itself fail a check.", "The indices and the reflectance, at normal incidence, hold well below the gap and above the vibrations, and the polarisability is by Clausius and Mossotti's relation. A single permittivity is a mean over directions, and the single index and the reflectance follow from the mean electronic permittivity. The principal indices are listed lowest first, and the birefringence is their spread.", "Tensors have x along a and y in the plane of a and b, and a Born tensor is that of the atom at its site's listed position, with a row for each direction of the field. An element's sites are numbered in the structure's order.", "The structure's stability wasn't tested in HSE06.", "The values leave out spin–orbit coupling.", "The remaining notes are on the crystal's structure and ground state.", "In our tests on compounds of Rh, Ir, Pd, Pt or Au with oxygen or a halogen, the gap in r²SCAN was typically 30 to 50% narrower than HSE06's, which may itself be too wide."], "caution": "Some of these results are doubtful; see the notes after them.", "structure": {"cell": {"a": 18.93, "b": 5.729, "c": 7.183, "beta": 110.54}, "sites": [["Sr", "4c", 0.0225, 0, 0.8007], ["Sr", "4c", 0.0924, 0.4808, 0.4596], ["Sr", "4c", 0.167, 0.5014, 0.9956], ["Sr", "4c", 0.1852, 0.9958, 0.292], ["Pt", "2a", 0, 0.5003, 0], ["Si", "4c", 0.1712, 0.9787, 0.7063], ["O", "4c", 0.0383, 0.5033, 0.7598], ["O", "4c", 0.0802, 0.261, 0.1414], ["O", "4c", 0.0799, 0.7381, 0.1406], ["O", "4c", 0.0874, 0.0205, 0.541], ["O", "4c", 0.1737, 0.0283, 0.9315], ["O", "4c", 0.1974, 0.7086, 0.6965], ["O", "4c", 0.2302, 0.1551, 0.6565]], "relaxed_in": "r²SCAN", "starting_structure": "a calculated one from the Materials Project"}, "values": {"electronic_permittivity": 3.36, "refractive_index": 1.83, "principal_refractive_indices": [1.811, 1.837, 1.85], "birefringence": 0.038, "reflectance_below_the_gap": 0.086, "electronic_polarisability_Å3_per_formula_unit": 38.3, "electronic_permittivity_tensor": [[3.4, 0, 0.02], [0, 3.28, 0], [0.02, 0, 3.4]], "born_charges_e": [{"site": "Sr1", "mean": 2.37, "tensor": [[2.2, 0.01, -0.15], [0.01, 2.68, -0.01], [-0.15, -0.03, 2.22]]}, {"site": "Sr2", "mean": 2.51, "tensor": [[2.02, 0.05, 0.04], [0.06, 2.24, 0.06], [0.15, 0.08, 3.27]]}, {"site": "Sr3", "mean": 2.45, "tensor": [[3.12, 0.06, 0.18], [0.05, 2.22, -0.05], [0.1, -0.02, 2.02]]}, {"site": "Sr4", "mean": 2.72, "tensor": [[2.96, -0.06, 0.28], [0, 2.55, 0.01], [0.29, -0.01, 2.65]]}, {"site": "Pt", "mean": 2.14, "tensor": [[2.17, 0, -0.09], [0, 2.04, 0], [-0.09, 0, 2.23]]}, {"site": "Si", "mean": 2.87, "tensor": [[2.96, 0.1, -0.05], [0.01, 2.78, -0.05], [0.04, -0.05, 2.86]]}, {"site": "O1", "mean": -2.0, "tensor": [[-2.15, -0.01, 0.58], [-0.01, -1.32, -0.02], [0.59, -0.03, -2.51]]}, {"site": "O2", "mean": -1.96, "tensor": [[-1.89, 0.48, -0.33], [0.62, -2.23, 0.52], [-0.32, 0.37, -1.76]]}, {"site": "O3", "mean": -1.94, "tensor": [[-1.91, -0.47, -0.34], [-0.6, -2.23, -0.5], [-0.36, -0.4, -1.67]]}, {"site": "O4", "mean": -2.0, "tensor": [[-2.04, 0.07, -0.3], [0.08, -1.66, 0.13], [-0.29, 0.12, -2.29]]}, {"site": "O5", "mean": -1.98, "tensor": [[-1.98, 0.06, 0.32], [0.06, -1.68, -0.16], [0.25, -0.13, -2.29]]}, {"site": "O6", "mean": -2.05, "tensor": [[-2.03, 0.19, -0.06], [0.25, -2.39, -0.07], [-0.15, -0.06, -1.73]]}, {"site": "O7", "mean": -2.06, "tensor": [[-2.33, -0.6, -0.14], [-0.52, -1.97, 0.07], [-0.12, 0.04, -1.87]]}]}, "ground_state": {"method": "r²SCAN", "program": "dft", "energy_above_hull_meV_per_atom": 3, "magnetic_order": "none"}, "notes_on_the_results": {"notes": ["The field's k-mesh was a little too coarse. So HSE06's response is corrected by two thirds of the change that r²SCAN shows from that mesh to a converged one, since HSE06's electronic permittivity changed by about that share in our tests. Uncorrected, the mean electronic permittivity is 3.35."]}, "run_times": {"this_property": ["HSE06 single point (25 atoms, 15 k-points): 37 s on 16 vCPUs (AMD EPYC).", "HSE06 DFPT permittivity and Born charges with their ground state (25 atoms, 15 k-points): 16 min on 16 vCPUs (AMD EPYC).", "r²SCAN DFPT permittivity and Born charges with their ground state (25 atoms, 15 k-points): 1.8 min on 16 vCPUs (AMD EPYC).", "r²SCAN DFPT permittivity and Born charges with their ground state (25 atoms, 48 k-points, further k-points of its own for the field's response): 26 s on 16 vCPUs (AMD EPYC).", "Together these used 5.1 vCPU-hours."]}}